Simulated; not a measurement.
{"formula": "SiSe2", "space_group": "Ibam", "property": "relaxed structure and ground state", "method": {"name": "vdW-DF-cx", "program": "VASP 6.6.1", "in_general": "The crystal is relaxed with density functional theory in VASP, a plane-wave PAW code, using vdW-DF-cx, a nonlocal van der Waals functional, with spin. DFT starts from a learned potential's guess (PET-MAD or PET-OMat) where that lies near the starting structure, and from the starting structure too where the guess goes far. A few collinear magnetic orders are tried wherever a moment survives, and the relaxation keeps the starting symmetry unless such an order lowers it. All this is at 0 K, for perfectly ordered crystals, without zero-point energy, spin–orbit coupling or a Hubbard U. VASP gives the energies, forces and stresses, and our own optimiser moves the atoms and the cell, with the stress corrected for the finite cutoff."}, "values": {"volume_Å3_per_atom": 27.27, "density_g_per_cm3": 3.78, "formation_energy_eV_per_atom": -0.375, "band_gap_eV": 1.49, "least_direct_gap_eV": 1.68, "magnetic_order": "none"}, "structure": {"cell": {"a": 6.016, "b": 9.262, "c": 5.872}, "sites": [["Si", "4a", 0, 0, 0.25], ["Se", "8j", 0.2193, 0.128, 0]], "relaxed_in": "vdW-DF-cx", "starting_structure": "a measured one from the Crystallography Open Database", "before_relaxation": {"space_group": "Ibam", "cell": {"a": 5.998, "b": 9.669, "c": 5.851}, "sites": [["Si", "4a", 0, 0, 0.25], ["Se", "8j", 0.2116, 0.1234, 0]]}}, "measured": ["Measured at an unlisted temperature: a = 5.998 Å, b = 9.669 Å and c = 5.851 Å (Peters and Krebs, Acta Crystallographica B 38, 1270, 1982; COD 2107125). The relaxed volume is 3.6% smaller. In the measured cell, the relaxed fractional coordinates put every atom within 0.07 Å of its measured place."], "notes_on_the_results": {"notes": ["Relaxed SiSe₂: space group Ibam, 6 atoms in the primitive cell, 27.27 Å³ per atom, 3.78 g/cm³", "Neighbours: Si has 4 Se at 2.30 Å [SiSe₄ tetrahedron, angles 101 to 118°]. Se has 2 Si at 2.30 Å (79° apart). The shortest Si–Si distance is 2.94 Å.", "The strongest bonds, judged by their lengths, form chains, and the shortest contact between those is Se–Se at 3.72 Å.", "Formation energy: −0.375 eV per atom, from Si (space group Fd-3m) and trigonal Se (space group P3_121).", "Magnetism: no moments survive from a start with parallel spins.", "Band gap (vdW-DF-cx): 1.49 eV, indirect, from a point near k = (0.62, 0, 0) to the zone-boundary point k = (0, 1, 0). The least direct gap is 1.68 eV, at the zone-boundary point k = (0, 1, 0). Here k is in the reciprocal axes of the conventional cell."]}, "run_times": {"this_calculation": ["VASP, vdW-DF-cx single point (6 atoms, 3×3×3 k-mesh, spin-polarised, light settings): 28 s on 16 vCPUs (Intel Xeon).", "The learned potential PET-OMat, finite-difference Hessian to precondition DFT's relaxation, 3 runs (6 atoms): 9 to 10 s each on 4 vCPUs (AMD EPYC), summing to 29 s.", "VASP, vdW-DF-cx relaxation, 3 runs (6 atoms): from 77 s (3×3×3 k-mesh, 3 steps) to 2.3 min (3×3×3 k-mesh, 6 steps) on 16 vCPUs, summing to 5.0 min.", "VASP, vdW-DF-cx single point with band energies (6 atoms, 72 k-points, bands at 89 k-points): 50 s on 16 vCPUs (Intel Xeon).", "Together these used 1.7 vCPU-hours."]}}